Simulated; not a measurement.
{"reaction": "Zr(SiMe3)(NMe2)3 → Zr(NMe2)3 + SiMe3", "what": "Loss of SiMe3 from tris(dimethylamido)(trimethylsilyl)zirconium as a radical, in the gas", "ligands": {"SiMe3": "trimethylsilyl", "NMe2": "dimethylamido"}, "about": "Each species is calculated as one uncharged molecule in vacuum, in its lowest form found, whatever its form in a real solid, liquid or vapour. Molecules are chosen to fill series, and some have never been made.", "series": ["Loss of SiMe3 from M(SiMe3)(NMe2)3 as a radical, in the gas", "Loss of X from Zr(NMe2)3X as a radical, in the gas", "Loss of SiMe3 from Zr(SiMe3)Z3 as a radical, in the gas"], "method": {"program": "The DFT code, in Gaussian basis sets, with all electrons and scalar relativity (X2C).", "structures": "Shapes, conformers and spins were searched with the learned potential OrbMol-v2. The lowest few of each spin were then relaxed in PBE0-D3(BJ), which also gave the harmonic vibrations. That used x2c-TZVPPall on C and H, and the energies' basis on other atoms.", "energies": "Single points on those structures, each with a search for lower electronic states, in x2c-TZVPPall (quadruple zeta from K on) with added diffuse functions, and with no counterpoise correction. Open shells are unrestricted, and so is a singlet where that lowers it. Each species has the spin that is lowest in ωB97M-V, which is the main method. ωB97M(2) is a double hybrid. Its second-order term can fail badly for a partly filled d shell, above all in the first row.", "CCSD(T)": "On restricted Hartree–Fock orbitals, in x2c-TZVPPall, plus MP2's change on going to x2c-QZVPPall with added diffuse functions. Hf to Hg instead have cc-pwCVTZ-PP and cc-pwCVQZ-PP, with core potentials. The valence is correlated, with any shells just under it, and the rest is frozen. It isn't extrapolated to a complete basis.", "thermal_terms": "An ideal gas at 1 bar, of rigid rotors with PBE0-D3(BJ)'s unscaled harmonic vibrations. The entropy of modes under about 100 cm⁻¹ is damped by Grimme's formula. Only one conformer counts, so entropies and free energies of floppy molecules are rough. All the methods share these terms, and the spin–orbit shift.", "charges_and_bond_orders": "Intrinsic charges and spin populations come from the DFT code's own form of intrinsic atomic orbitals, and bond orders are Wiberg–Mayer indices in similar orbitals.", "spin_orbit_coupling": "Its shift is that of self-consistent two-component PBE0, in a triple-zeta basis with spin–orbit core potentials on heavy atoms. A light degenerate radical has its first-order lowering instead, and a free F, Cl or Br atom has its hydride's shift plus that lowering (an atom's from the DFT code's built-in PBE atom)."}, "check_against_measurements": "This reaction counts as unchecked, as the check had too few cases like it. On 30 measured transition metals' bond enthalpies (nearly all to F, Cl or methyl, and none of them to Zr or Hf), ωB97M-V is off by a mean of 18 kJ/mol (4.8%), and passes the marks that were set beforehand.", "check_of_the_search": "Of 139 random reactions that were searched again, with 2.5 times the effort and other random starts, 0 of 263 species and 2 of 32 saddles came out over 4 kJ/mol lower. The largest fall in a barrier was 41 kJ/mol (13%). The reaction enthalpies moved by a mean of 0.1 kJ/mol (0.04%). That leaves out 1 whose repeat hadn't ended.", "products_less_reactants": {"enthalpy_at_298_K_kJ_per_mol": {"ωB97M-V": 270.6, "PBE0-D3(BJ)": 255.0, "r²SCAN-D4": 241.4, "ωB97M(2)": 267.5, "CCSD(T)": 269.1}, "agreement": "The 5 values agree on its sign. They span 29 kJ/mol, or 11% of ωB97M-V's.", "its_parts_kJ_per_mol": {"ωB97M-V electronic energy": 276.1, "spin–orbit shift": 0.0, "PBE0-D3(BJ) zero-point energy": -5.2, "heating to 298 K": -0.4}, "PBE0-D3(BJ)_entropy_at_298_K_J_per_mol_K": 187, "ωB97M-V_Gibbs_energy_at_1_bar_kJ_per_mol": {"298 K": 215, "500 K": 175, "700 K": 136}, "D3(BJ)_dispersion's_part_of_PBE0's_value_kJ_per_mol": 27.2}, "the_broken_bond_in_PBE0-D3(BJ)": {"ligand": "SiMe3", "distances_Å": {"Zr–Si": 2.772}, "bond_order": 0.78, "relaxed_force_constant_N_per_m": 99, "ligand's_intrinsic_charge_e": -0.32, "ligand's_Bader_charge_e": -0.47, "electronic_energy_to_part_the_unrelaxed_fragments_kJ_per_mol": 274, "their_relaxation_afterwards_kJ_per_mol": {"the rest": -5, "the ligand": -8}}, "ceilings_on_the_rate": {"method": "A rough ceiling, as no path was searched: the equilibrium constant, times the rate at which the two products would rejoin if every collision of hard spheres 5 Å across did so, and at most kT/h. A barrier to rejoining, a change of spin or the need to line up makes the real rate lower, perhaps by powers of ten. It's the forward rate alone, in the high-pressure limit, so a small molecule at a reactor's pressure can be far slower, and a surface far faster. The rates aren't checked against measurements, and an error of 10 kJ/mol changes one 8-fold at 300 °C. The methods share their entropies, whose error can be tenfold too, and isn't in the spread.", "200 °C": {"log10_of_the_rate_per_s": {"ωB97M-V": -10.2, "PBE0-D3(BJ)": -8.5, "r²SCAN-D4": -7.0, "ωB97M(2)": -9.9, "CCSD(T)": -10.0}, "spread_across_methods_in_powers_of_ten": 3.2, "in_ωB97M-V": {"set_by": "the products' parting", "ΔH_kJ_per_mol": 268, "log10_of_the_prefactor_of_exp(−ΔH/RT)_per_s": 19.4}}, "300 °C": {"log10_of_the_rate_per_s": {"ωB97M-V": -5.0, "PBE0-D3(BJ)": -3.6, "r²SCAN-D4": -2.3, "ωB97M(2)": -4.7, "CCSD(T)": -4.8}, "spread_across_methods_in_powers_of_ten": 2.7, "in_ωB97M-V": {"set_by": "the products' parting", "ΔH_kJ_per_mol": 266, "log10_of_the_prefactor_of_exp(−ΔH/RT)_per_s": 19.3}}, "400 °C": {"log10_of_the_rate_per_s": {"ωB97M-V": -1.3, "PBE0-D3(BJ)": -0.1, "r²SCAN-D4": 0.9, "ωB97M(2)": -1.1, "CCSD(T)": -1.2}, "spread_across_methods_in_powers_of_ten": 2.3, "in_ωB97M-V": {"set_by": "the products' parting", "ΔH_kJ_per_mol": 265, "log10_of_the_prefactor_of_exp(−ΔH/RT)_per_s": 19.2}}}, "species": [{"species": "Zr(SiMe3)(NMe2)3", "name": "tris(dimethylamido)(trimethylsilyl)zirconium", "formula": "C9H27N3SiZr", "spin": "singlet", "starts_relaxed": {"by the learned potential": 32, "by DFT, until clearly higher": 2}, "in_PBE0-D3(BJ)": {"bonds_to_the_centre": [{"ligand": "SiMe3", "count": 1, "distances_Å": {"Zr–Si": 2.772}, "bond_order": 0.78, "relaxed_force_constant_N_per_m": 99, "ligand's_intrinsic_charge_e": -0.32}, {"ligand": "NMe2", "count": 3, "distances_Å": {"Zr–N": 2.029}, "bond_order": 1.03, "relaxed_force_constant_N_per_m": 295, "ligand's_intrinsic_charge_e": -0.28}], "angles_degrees": {"N–Zr–N": [116], "N–Zr–Si": [102]}, "centre's_charge_e": {"intrinsic": 1.16, "Bader": 2.15}, "dipole_moment_D": 2.85, "highest_filled_level_eV": -5.48, "orbital_gap_eV": 5.11, "zero_point_energy_kJ_per_mol": 932.0, "entropy_at_298_K_J_per_mol_K": 676, "strongest_harmonic_infrared_bands_[cm⁻¹,km/mol]": [[853, 201], [976, 322], [2974, 543], [3015, 208], [3044, 160]], "atoms_Å": "Zr 0.000 0.000 0.000; C -0.791 2.787 -2.647; Si -1.705 1.664 -1.417; C -2.703 2.829 -0.297; C -2.987 0.709 -2.442; H -0.249 2.200 -3.392; H -0.066 3.427 -2.138; H -1.494 3.435 -3.180; H -3.316 2.270 0.414; H -2.045 3.485 0.279; H -3.371 3.463 -0.889; H -3.636 1.396 -2.995; H -2.504 0.050 -3.168; H -3.623 0.091 -1.804; C 2.023 0.189 -2.070; N 1.148 -0.794 -1.473; C 1.258 -2.085 -2.092; H 1.875 1.176 -1.612; H 3.084 -0.073 -1.951; H 1.825 0.314 -3.143; H 0.593 -2.804 -1.611; H 2.281 -2.482 -2.019; H 1.000 -2.048 -3.160; C -1.760 -1.488 2.237; N -1.293 -1.283 0.893; C -1.933 -2.159 -0.060; H -1.249 -0.816 2.930; H -1.574 -2.516 2.577; H -2.840 -1.307 2.324; H -1.714 -3.218 0.137; H -1.597 -1.939 -1.083; H -3.024 -2.035 -0.061; C 0.047 1.838 2.244; N 0.937 1.304 1.240; C 2.260 1.859 1.318; H -0.968 1.437 2.121; H -0.042 2.930 2.170; H 0.376 1.594 3.264; H 2.726 1.660 2.293; H 2.252 2.949 1.178; H 2.907 1.427 0.551"}}, {"species": "Zr(NMe2)3", "name": "tris(dimethylamido)zirconium", "formula": "C6H18N3Zr", "spin": "doublet", "⟨S²⟩_in_ωB97M-V": 0.752, "starts_relaxed": {"by the learned potential": 32, "by DFT, until clearly higher": 1}, "in_PBE0-D3(BJ)": {"bonds_to_the_centre": [{"ligand": "NMe2", "count": 3, "distances_Å": {"Zr–N": 2.038}, "bond_order": 1.01, "relaxed_force_constant_N_per_m": 280, "ligand's_intrinsic_charge_e": -0.32}], "angles_degrees": {"N–Zr–N": [120]}, "centre's_charge_e": {"intrinsic": 0.97, "Bader": 1.82}, "centre's_intrinsic_spin_population": 1.06, "dipole_moment_D": 0.15, "highest_filled_level_eV": -3.89, "orbital_gap_eV": 3.01, "zero_point_energy_kJ_per_mol": 639.4, "entropy_at_298_K_J_per_mol_K": 526, "strongest_harmonic_infrared_bands_[cm⁻¹,km/mol]": [[549, 135], [982, 383], [1288, 153], [2968, 727], [3006, 228]], "atoms_Å": "Zr 0.000 0.000 0.000; C 1.768 2.464 -0.883; N 0.737 1.900 -0.054; C 0.171 2.877 0.843; H 2.158 1.722 -1.584; H 1.389 3.305 -1.481; H 2.613 2.841 -0.289; H 0.935 3.313 1.503; H -0.584 2.424 1.495; H -0.311 3.705 0.303; C -2.217 -1.719 1.071; N -1.838 -0.353 0.808; C -2.877 0.574 1.168; H -1.401 -2.409 0.830; H -3.095 -2.025 0.484; H -2.457 -1.877 2.132; H -3.108 0.536 2.243; H -2.591 1.600 0.924; H -3.810 0.362 0.627; C 2.380 -1.300 -1.291; N 0.989 -1.499 -0.965; C 0.509 -2.780 -1.409; H 2.557 -1.315 -2.376; H 3.017 -2.074 -0.840; H 2.740 -0.338 -0.911; H -0.555 -2.899 -1.192; H 0.632 -2.901 -2.495; H 1.046 -3.610 -0.926"}}, {"species": "SiMe3", "name": "trimethylsilyl radical", "formula": "C3H9Si", "smiles": "C[Si](C)C", "spin": "doublet", "⟨S²⟩_in_ωB97M-V": 0.751}], "run_times": ["search over shapes, conformers and spins, with the learned potential OrbMol-v2, 3 runs (13 to 41 atoms): 19 to 603 s each on 4 vCPUs (AMD EPYC).", "PBE0-D3(BJ) relaxations and vibrations, in the DFT code, 2 runs (28 to 41 atoms): 262 to 586 s each on 16 vCPUs (AMD EPYC).", "single points in four functionals, with PBE0's charges and bond orders, in the DFT code, 2 runs (28 to 41 atoms): 202 to 314 s each on 16 vCPUs (AMD EPYC).", "PBE0-D3(BJ) relaxations and vibrations, in the DFT code (13 atoms): 36 s on 4 vCPUs (AMD EPYC).", "single points in four functionals, with PBE0's charges and bond orders, in the DFT code (13 atoms): 38 s on 4 vCPUs (AMD EPYC).", "PBE0 single points without and with spin–orbit coupling, in the DFT code (41 atoms): 38 s on 16 vCPUs (AMD EPYC).", "CCSD(T) in a triple-zeta basis, and MP2 in a quadruple-zeta one, in the DFT code, 2 runs (28 to 41 atoms): 113 to 121 s each on one H200.", "PBE0 single points without and with spin–orbit coupling, in the DFT code (28 atoms): 133 s on 8 vCPUs (AMD EPYC).", "PBE0 single points without and with spin–orbit coupling, in the DFT code (13 atoms): 22 s on 4 vCPUs (AMD EPYC).", "CCSD(T) in a triple-zeta basis, and MP2 in a quadruple-zeta one, in the DFT code (13 atoms): 49 s on 16 vCPUs (AMD EPYC).", "PBE0-D3(BJ) single points of the two unrelaxed fragments, in the DFT code (28 atoms): 22 s on 16 vCPUs (AMD EPYC)."]}